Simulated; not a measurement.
{"pair": "Na–Fe", "atomic_numbers": [11, 26], "series": ["Short-range repulsion between Na and another atom", "Short-range repulsion between Fe and another atom"], "about": "The energy of two neutral atoms as they're pushed together, over that of the separate atoms in the same method. It sets how an ion scatters and slows in plasma etching, sputtering and implantation. Each value is that of the lowest electronic state found with the nuclei at rest. A real collision can be too fast to stay in that state, and can eject electrons, and in a solid the neighbours change the last few eV.", "method": "All-electron calculations in PySCF, spin-unrestricted, with scalar relativity (spin-free X2C), Gaussian nuclei, density fitting and no spin–orbit coupling. The basis is Dyall's uncontracted all-electron triple-zeta one, to which we added even-tempered diffuse functions, and d and f functions in its gaps. It has no counterpoise correction. Of the functionals, r²SCAN is the main one, and only ωB97M-V has a term for dispersion.", "search": "At each distance r²SCAN searched the spins and the numbers of filled σ, π, δ and φ orbitals, in the like double-zeta basis, with real orbitals and the symmetry C2v. It moved one electron at a time, tried the neighbouring distances' configurations and orbitals, and tried opposite spins on the two atoms. The other methods ranked up to twelve of its configurations within 2 eV of its lowest, in that basis. Its own lowest few and each of theirs were then run in the triple-zeta basis, where each method gives its lowest. They all start from r²SCAN's orbitals, so they can miss a state that it puts higher or lacks, as where Hartree–Fock would part the two spins further, or slide into another of the same symmetry. No solution's stability was tested, so one may be a saddle point, and too high. For each free atom, up to eight within 2 eV were run in every method. A d-block atom was also run from every high-spin filling of its s and d orbitals, and of their hybrids. Under about 100 eV, Hartree–Fock then made a like search of its own for the pair, and gives the lower of its two results. MP2 and CCSD(T) weren't run on that search's states.", "correlated_methods": "CCSD(T) is unrestricted MP2 in the triple-zeta basis, plus the difference between CCSD(T) and MP2 in the double-zeta one, without its highest empty orbitals. For the pair it's the lowest over the configurations that are lowest in r²SCAN, ωB97M-V or MP2. A run with an amplitude over 0.6 has broken down, and isn't counted, for the pair or for an atom. CCSD(T) also needs the same Hartree–Fock determinant in both bases. So under 100 eV it isn't given where a jump in the difference between their MP2 correlation energies suggests otherwise, as at about 0.2% of points. MP2 and CCSD(T) correlate the outer 35 of the 37 electrons, and are given only at distances where a gap still lies between those and the rest. In MP2 tests of four heavy pairs that freeze shallow shells, that raised the repulsion by up to 4% at 20 to 110 eV, and by up to 16% at a few eV.", "formulas": "ZBL, Kr–C and Molière aren't calculations of this pair. They're the general screened Coulomb formulas that simulators of sputtering and implantation use, with the last two on Firsov's screening length, as in SDTrimSP's manual (Mutzke et al., report IPP 2019-02).", "numerical_checks": "A sample of 89 pairs was searched again, about twice as widely. Atoms with open d shells are the hardest to search, and there is one such atom in 39 of those pairs, and two in 14. Of the sample's 1845 distances, the second search was over 0.05 eV lower at 5 (at worst by 0.08 eV, for Mg–La at 2.2 Å, or 4% of its energy of 2.11 eV), and the first at 4 (at worst by 0.12 eV, for Br–Zr at 2 Å, or 7.1% of its energy of -1.67 eV). At 24 test geometries of 12 pairs, a much finer grid, exact integrals on the same density, and dropping fewer nearly dependent functions each moved r²SCAN's repulsion by at most 0.004 eV, and at most 0.7%.", "lab_check": "This sort of pair hasn't been checked against measurements, which we have only for pairs of noble gases. Pairs of noble gases missed our check against 26 curves of 14 pairs, which were fitted to the scattering of fast beams between 1954 and 1974, and mostly come from one review (Leonas, Sov. Phys. Usp. 15, 266 (1973)). At the middles of those curves, from 0.4 to 78 eV, r²SCAN's closest approach is off by a mean 5.4% (the mark was 5%, the signed mean is +3.7% and the worst 13%), CCSD(T)'s by 5.4% and the ZBL formula's by 9.7%. In its changes between pairs, of a mean 0.61 Å, r²SCAN is off by 21% (the mark was a third), with the right sign in 219 of the 222 over 0.1 Å.", "free_atoms_in_r²SCAN": {"Na": {"spin": 1, "highest_filled_level_eV": -3.11}, "Fe": {"spin": 4, "highest_filled_level_eV": -4.53}}, "energies_eV": [{"distance_Å": 0.15, "r²SCAN": 9826.5, "LDA": 9814.1, "PBE0": 9825.3, "ωB97M-V": 9828.8, "Hartree–Fock": 9833.0, "MP2": 9827.5, "CCSD(T)": 9828.0, "ZBL": 9760.4, "Kr–C": 9949.3, "Molière": 9539.7}, {"distance_Å": 0.2, "r²SCAN": 5588.3, "LDA": 5577.8, "PBE0": 5587.0, "ωB97M-V": 5589.8, "Hartree–Fock": 5591.7, "MP2": 5587.5, "CCSD(T)": 5587.9, "ZBL": 5640.7, "Kr–C": 5808.2, "Molière": 5602.9}, {"distance_Å": 0.25, "r²SCAN": 3511.6, "LDA": 3502.0, "PBE0": 3510.2, "ωB97M-V": 3512.9, "Hartree–Fock": 3514.3, "MP2": 3510.7, "CCSD(T)": 3511.1, "ZBL": 3538.6, "Kr–C": 3696.3, "Molière": 3613.6}, {"distance_Å": 0.3, "r²SCAN": 2379.3, "LDA": 2370.7, "PBE0": 2378.2, "ωB97M-V": 2380.6, "Hartree–Fock": 2382.9, "MP2": 2379.1, "CCSD(T)": 2379.4, "ZBL": 2345.4, "Kr–C": 2487.4, "Molière": 2484.4}, {"distance_Å": 0.35, "r²SCAN": 1621.7, "LDA": 1614.1, "PBE0": 1620.6, "ωB97M-V": 1622.4, "Hartree–Fock": 1625.6, "MP2": 1621.3, "CCSD(T)": 1621.9, "ZBL": 1618.8, "Kr–C": 1740.9, "Molière": 1787.9}, {"distance_Å": 0.4, "r²SCAN": 1115.0, "LDA": 1108.7, "PBE0": 1114.1, "ωB97M-V": 1115.6, "Hartree–Fock": 1118.1, "MP2": 1114.4, "CCSD(T)": 1114.9, "ZBL": 1153.3, "Kr–C": 1254.8, "Molière": 1330.5}, {"distance_Å": 0.45, "r²SCAN": 786.2, "LDA": 780.7, "PBE0": 785.5, "ωB97M-V": 786.7, "Hartree–Fock": 789.4, "MP2": 785.6, "CCSD(T)": 786.1, "ZBL": 842.9, "Kr–C": 925.6, "Molière": 1015.1}, {"distance_Å": 0.5, "r²SCAN": 569.6, "LDA": 564.6, "PBE0": 569.2, "ωB97M-V": 570.1, "Hartree–Fock": 573.4, "MP2": 569.2, "CCSD(T)": 569.9, "ZBL": 629.2, "Kr–C": 696.0, "Molière": 789.2}, {"distance_Å": 0.6, "r²SCAN": 322.9, "LDA": 318.2, "PBE0": 322.8, "ωB97M-V": 323.4, "Hartree–Fock": 328.6, "MP2": 322.6, "CCSD(T)": 323.8, "ZBL": 368.7, "Kr–C": 411.9, "Molière": 496.6}, {"distance_Å": 0.7, "r²SCAN": 198.8, "LDA": 194.4, "PBE0": 198.8, "ωB97M-V": 199.3, "Hartree–Fock": 205.7, "MP2": 198.1, "CCSD(T)": 199.8, "ZBL": 227.4, "Kr–C": 255.9, "Molière": 324.3}, {"distance_Å": 0.8, "r²SCAN": 127.5, "LDA": 123.6, "PBE0": 127.7, "ωB97M-V": 128.2, "Hartree–Fock": 134.8, "MP2": 127.3, "CCSD(T)": 128.7, "ZBL": 145.8, "Kr–C": 165.0, "Molière": 217.0}, {"distance_Å": 0.9, "r²SCAN": 81.55, "LDA": 78.1, "PBE0": 81.85, "ωB97M-V": 82.19, "Hartree–Fock": 88.42, "MP2": 81.47, "CCSD(T)": 82.61, "ZBL": 96.25, "Kr–C": 109.6, "Molière": 147.8}, {"distance_Å": 1.0, "r²SCAN": 51.65, "LDA": 48.66, "PBE0": 51.96, "ωB97M-V": 52.22, "Hartree–Fock": 57.69, "MP2": 51.71, "CCSD(T)": 52.47, "ZBL": 65.07, "Kr–C": 74.57, "Molière": 102.0}, {"distance_Å": 1.1, "r²SCAN": 32.62, "LDA": 30.28, "PBE0": 32.98, "ωB97M-V": 33.01, "Hartree–Fock": 37.74, "MP2": 32.89, "CCSD(T)": 33.35, "ZBL": 44.86, "Kr–C": 51.68, "Molière": 71.1}, {"distance_Å": 1.2, "r²SCAN": 20.8, "LDA": 18.76, "PBE0": 21.19, "ωB97M-V": 21.15, "Hartree–Fock": 25.13, "MP2": 21.13, "CCSD(T)": 21.45, "ZBL": 31.46, "Kr–C": 36.35, "Molière": 50.0}, {"distance_Å": 1.3, "r²SCAN": 13.69, "LDA": 11.89, "PBE0": 14.12, "ωB97M-V": 14.02, "Hartree–Fock": 17.24, "MP2": 14.1, "CCSD(T)": 14.31, "ZBL": 22.39, "Kr–C": 25.87, "Molière": 35.41}, {"distance_Å": 1.4, "r²SCAN": 8.981, "LDA": 7.647, "PBE0": 9.257, "ωB97M-V": 9.348, "Hartree–Fock": 12.24, "MP2": 9.213, "CCSD(T)": 9.461, "ZBL": 16.15, "Kr–C": 18.6, "Molière": 25.23}, {"distance_Å": 1.5, "r²SCAN": 5.841, "LDA": 4.706, "PBE0": 6.139, "ωB97M-V": 6.208, "Hartree–Fock": 9.046, "MP2": 6.065, "CCSD(T)": 6.329, "ZBL": 11.8, "Kr–C": 13.47, "Molière": 18.06}, {"distance_Å": 1.6, "r²SCAN": 3.793, "LDA": 2.814, "PBE0": 4.103, "ωB97M-V": 4.159, "Hartree–Fock": 6.859, "MP2": 4.006, "CCSD(T)": 4.29, "ZBL": 8.72, "Kr–C": 9.827, "Molière": 12.99}, {"distance_Å": 1.8, "r²SCAN": 1.447, "LDA": 0.669, "PBE0": 1.768, "ωB97M-V": 1.82, "Hartree–Fock": 4.19, "MP2": 1.644, "CCSD(T)": 1.963, "ZBL": 4.914, "Kr–C": 5.307, "Molière": 6.799}, {"distance_Å": 2.0, "r²SCAN": 0.263, "LDA": -0.41, "PBE0": 0.586, "ωB97M-V": 0.65, "Hartree–Fock": 2.701, "MP2": 0.453, "CCSD(T)": 0.795, "ZBL": 2.874, "Kr–C": 2.912, "Molière": 3.602}, {"distance_Å": 2.2, "r²SCAN": -0.348, "LDA": -0.951, "PBE0": -0.025, "ωB97M-V": -0.002, "Hartree–Fock": 1.683, "MP2": -0.146, "CCSD(T)": 0.196, "ZBL": 1.734, "Kr–C": 1.617, "Molière": 1.928}, {"distance_Å": 2.4, "r²SCAN": -0.629, "LDA": -1.176, "PBE0": -0.353, "ωB97M-V": -0.341, "Hartree–Fock": 0.989, "MP2": -0.398, "CCSD(T)": -0.077, "ZBL": 1.075, "Kr–C": 0.906, "Molière": 1.04}], "closest_approach": {"about": "The turning point of a head-on collision with that energy in the centre-of-mass frame, by interpolating each method's energies.", "values": [{"energy_eV": 1, "distance_Å": {"r²SCAN": 1.861, "LDA": 1.758, "PBE0": 1.914, "ωB97M-V": 1.927, "Hartree–Fock": 2.396, "MP2": 1.891, "CCSD(T)": 1.954, "ZBL": 2.431, "Kr–C": 2.366, "Molière": 2.413}, "formulas'_errors_in_%_of_r²SCAN's_distance": {"ZBL": 30.6, "Kr–C": 27.1, "Molière": 29.7}, "of_the_methods_but_Hartree–Fock": {"spread_in_%_of_r²SCAN's_distance": 10.5, "against_ZBL": "all stop the atoms closer together"}}, {"energy_eV": 3, "distance_Å": {"r²SCAN": 1.653, "LDA": 1.588, "PBE0": 1.677, "ωB97M-V": 1.681, "Hartree–Fock": 1.953, "MP2": 1.668, "CCSD(T)": 1.693, "ZBL": 1.984, "Kr–C": 1.99, "Molière": 2.058}, "formulas'_errors_in_%_of_r²SCAN's_distance": {"ZBL": 20.0, "Kr–C": 20.4, "Molière": 24.5}, "of_the_methods_but_Hartree–Fock": {"spread_in_%_of_r²SCAN's_distance": 6.3, "against_ZBL": "all stop the atoms closer together"}}, {"energy_eV": 10, "distance_Å": {"r²SCAN": 1.375, "LDA": 1.339, "PBE0": 1.382, "ωB97M-V": 1.383, "Hartree–Fock": 1.466, "MP2": 1.381, "CCSD(T)": 1.386, "ZBL": 1.554, "Kr–C": 1.594, "Molière": 1.68}, "formulas'_errors_in_%_of_r²SCAN's_distance": {"ZBL": 13.1, "Kr–C": 16.0, "Molière": 22.2}, "of_the_methods_but_Hartree–Fock": {"spread_in_%_of_r²SCAN's_distance": 3.4, "against_ZBL": "all stop the atoms closer together"}}, {"energy_eV": 30, "distance_Å": {"r²SCAN": 1.118, "LDA": 1.102, "PBE0": 1.121, "ωB97M-V": 1.121, "Hartree–Fock": 1.156, "MP2": 1.121, "CCSD(T)": 1.124, "ZBL": 1.214, "Kr–C": 1.256, "Molière": 1.349}, "formulas'_errors_in_%_of_r²SCAN's_distance": {"ZBL": 8.5, "Kr–C": 12.3, "Molière": 20.6}, "of_the_methods_but_Hartree–Fock": {"spread_in_%_of_r²SCAN's_distance": 1.9, "against_ZBL": "all stop the atoms closer together"}}, {"energy_eV": 100, "distance_Å": {"r²SCAN": 0.855, "LDA": 0.846, "PBE0": 0.855, "ωB97M-V": 0.856, "Hartree–Fock": 0.871, "MP2": 0.854, "CCSD(T)": 0.857, "ZBL": 0.891, "Kr–C": 0.923, "Molière": 1.005}, "formulas'_errors_in_%_of_r²SCAN's_distance": {"ZBL": 4.2, "Kr–C": 8.1, "Molière": 17.6}, "of_the_methods_but_Hartree–Fock": {"spread_in_%_of_r²SCAN's_distance": 1.2, "against_ZBL": "all stop the atoms closer together"}}, {"energy_eV": 300, "distance_Å": {"r²SCAN": 0.614, "LDA": 0.611, "PBE0": 0.614, "ωB97M-V": 0.615, "Hartree–Fock": 0.618, "MP2": 0.614, "CCSD(T)": 0.615, "ZBL": 0.642, "Kr–C": 0.666, "Molière": 0.719}, "formulas'_errors_in_%_of_r²SCAN's_distance": {"ZBL": 4.4, "Kr–C": 8.4, "Molière": 17.0}, "of_the_methods_but_Hartree–Fock": {"spread_in_%_of_r²SCAN's_distance": 0.6, "against_ZBL": "all stop the atoms closer together"}}, {"energy_eV": 1000, "distance_Å": {"r²SCAN": 0.4152, "LDA": 0.4144, "PBE0": 0.4151, "ωB97M-V": 0.4153, "Hartree–Fock": 0.4156, "MP2": 0.4151, "CCSD(T)": 0.4152, "ZBL": 0.4223, "Kr–C": 0.437, "Molière": 0.4529}, "formulas'_errors_in_%_of_r²SCAN's_distance": {"ZBL": 1.7, "Kr–C": 5.2, "Molière": 9.1}, "of_the_methods_but_Hartree–Fock": {"spread_in_%_of_r²SCAN's_distance": 0.2, "against_ZBL": "all stop the atoms closer together"}}, {"energy_eV": 3000, "distance_Å": {"r²SCAN": 0.2696, "LDA": 0.2692, "PBE0": 0.2696, "ωB97M-V": 0.2697, "Hartree–Fock": 0.2697, "MP2": 0.2696, "CCSD(T)": 0.2696, "ZBL": 0.2694, "Kr–C": 0.2756, "Molière": 0.2739}, "formulas'_errors_in_%_of_r²SCAN's_distance": {"ZBL": -0.1, "Kr–C": 2.2, "Molière": 1.6}, "of_the_methods_but_Hartree–Fock": {"spread_in_%_of_r²SCAN's_distance": 0.2, "against_ZBL": "they disagree on the sign"}}]}, "momentum_transfer_cross_section": {"about": "The classical scattering integral of 1 − cos θ over the impact area, at that energy in the centre-of-mass frame, by our own quadrature. A calculated curve counts only where it's positive, so the pair's attraction is left out. The nuclear stopping is the energy that the moving atom loses to one at rest, integrated over the impact area, and so is that area times half its loss in a head-on collision. It's for the elements' mean masses, and leaves out electronic stopping.", "values": [{"energy_eV": 100, "area_Å²": {"r²SCAN": 2.74, "LDA": 2.68, "PBE0": 2.75, "ωB97M-V": 2.75, "MP2": 2.74, "CCSD(T)": 2.76, "ZBL": 3.04, "Kr–C": 3.27, "Molière": 3.85}, "formulas'_errors_in_%_of_r²SCAN's_area": {"ZBL": 10.7, "Kr–C": 19.3, "Molière": 40.4}, "nuclear_stopping": {"Na on Fe": {"energy_in_the_laboratory_eV": 141, "eV_Å²": {"r²SCAN": 160.0, "ZBL": 177.0}}, "Fe on Na": {"energy_in_the_laboratory_eV": 343, "eV_Å²": {"r²SCAN": 389.0, "ZBL": 430.0}}}}, {"energy_eV": 300, "area_Å²": {"r²SCAN": 1.52, "LDA": 1.5, "PBE0": 1.52, "ωB97M-V": 1.52, "MP2": 1.52, "CCSD(T)": 1.52, "ZBL": 1.64, "Kr–C": 1.77, "Molière": 2.09}, "formulas'_errors_in_%_of_r²SCAN's_area": {"ZBL": 7.9, "Kr–C": 16.2, "Molière": 37.5}, "nuclear_stopping": {"Na on Fe": {"energy_in_the_laboratory_eV": 424, "eV_Å²": {"r²SCAN": 266.0, "ZBL": 287.0}}, "Fe on Na": {"energy_in_the_laboratory_eV": 1029, "eV_Å²": {"r²SCAN": 646.0, "ZBL": 697.0}}}}, {"energy_eV": 1000, "area_Å²": {"r²SCAN": 0.705, "LDA": 0.701, "PBE0": 0.704, "ωB97M-V": 0.705, "MP2": 0.704, "CCSD(T)": 0.705, "ZBL": 0.749, "Kr–C": 0.805, "Molière": 0.904}, "formulas'_errors_in_%_of_r²SCAN's_area": {"ZBL": 6.3, "Kr–C": 14.3, "Molière": 28.3}, "nuclear_stopping": {"Na on Fe": {"energy_in_the_laboratory_eV": 1412, "eV_Å²": {"r²SCAN": 411.0, "ZBL": 437.0}}, "Fe on Na": {"energy_in_the_laboratory_eV": 3429, "eV_Å²": {"r²SCAN": 998.0, "ZBL": 1060.0}}}}, {"energy_eV": 3000, "area_Å²": {"r²SCAN": 0.325, "LDA": 0.324, "PBE0": 0.325, "ωB97M-V": 0.325, "MP2": 0.325, "CCSD(T)": 0.325, "ZBL": 0.326, "Kr–C": 0.346, "Molière": 0.357}, "formulas'_errors_in_%_of_r²SCAN's_area": {"ZBL": 0.3, "Kr–C": 6.4, "Molière": 9.9}, "nuclear_stopping": {"Na on Fe": {"energy_in_the_laboratory_eV": 4235, "eV_Å²": {"r²SCAN": 568.0, "ZBL": 570.0}}, "Fe on Na": {"energy_in_the_laboratory_eV": 10287, "eV_Å²": {"r²SCAN": 1380.0, "ZBL": 1390.0}}}}]}, "electronic_states": {"about": "In r²SCAN. The screening is the energy as a share of the bare nuclei's repulsion. The spin is the excess of electrons with one spin over those with the other, or 2S. Where S² is well over S(S + 1), the determinant mixes several spin states, and its spin needn't be the true ground state's. Other methods' spins are given where their lowest configuration's differs. A dipole is positive if the second atom's end is. The next configuration's energy is over the lowest's, and is given only where one that was run lies within 1 eV. It has to differ in its numbers of σ, π, δ or φ electrons, or of doubly filled orbitals.", "values": [{"distance_Å": 0.15, "screening": 0.358, "electrons": "17 σ, 16 π, 4 δ", "spin": 1, "S²": 0.78, "highest_filled_level_eV": -6.93, "dipole_D": 0.58, "next_configuration_eV": 0.66, "starts_tried": 5}, {"distance_Å": 0.2, "screening": 0.271, "electrons": "17 σ, 16 π, 4 δ", "spin": 1, "S²": 0.77, "highest_filled_level_eV": -6.85, "dipole_D": 1.34, "starts_tried": 6}, {"distance_Å": 0.25, "screening": 0.213, "electrons": "17 σ, 16 π, 4 δ", "spin": 1, "S²": 0.75, "highest_filled_level_eV": -7.0, "dipole_D": 1.6, "starts_tried": 6}, {"distance_Å": 0.3, "screening": 0.173, "electrons": "17 σ, 16 π, 4 δ", "spin": 1, "S²": 0.75, "highest_filled_level_eV": -6.35, "dipole_D": 1.17, "starts_tried": 7}, {"distance_Å": 0.35, "screening": 0.138, "electrons": "18 σ, 15 π, 4 δ", "spin": 1, "S²": 0.78, "highest_filled_level_eV": -5.03, "dipole_D": 3.1, "starts_tried": 10}, {"distance_Å": 0.4, "screening": 0.108, "electrons": "18 σ, 15 π, 4 δ", "spin": 1, "S²": 0.78, "highest_filled_level_eV": -5.41, "dipole_D": 2.49, "starts_tried": 9}, {"distance_Å": 0.45, "screening": 0.0859, "electrons": "18 σ, 15 π, 4 δ", "spin": 1, "S²": 0.78, "highest_filled_level_eV": -5.78, "dipole_D": 1.78, "starts_tried": 9}, {"distance_Å": 0.5, "screening": 0.0692, "electrons": "18 σ, 15 π, 4 δ", "spin": 1, "S²": 0.78, "highest_filled_level_eV": -6.05, "dipole_D": 1.08, "starts_tried": 9}, {"distance_Å": 0.6, "screening": 0.047, "electrons": "18 σ, 15 π, 4 δ", "spin": 1, "S²": 0.76, "highest_filled_level_eV": -6.08, "dipole_D": -0.13, "next_configuration_eV": 0.37, "starts_tried": 8}, {"distance_Å": 0.7, "screening": 0.0338, "electrons": "18 σ, 15 π, 4 δ", "spin": 1, "S²": 0.76, "highest_filled_level_eV": -5.53, "dipole_D": -1.04, "next_configuration_eV": 0.44, "starts_tried": 10}, {"distance_Å": 0.8, "screening": 0.0248, "electrons": "18 σ, 15 π, 4 δ", "spin": 1, "S²": 0.77, "highest_filled_level_eV": -4.39, "dipole_D": -1.92, "starts_tried": 14}, {"distance_Å": 0.9, "screening": 0.0178, "electrons": "18 σ, 15 π, 4 δ", "spin": 1, "S²": 0.79, "highest_filled_level_eV": -3.43, "dipole_D": -2.47, "spin_in_other_methods": {"Hartree–Fock": 3}, "starts_tried": 15}, {"distance_Å": 1.0, "screening": 0.0125, "electrons": "18 σ, 15 π, 4 δ", "spin": 1, "S²": 0.8, "highest_filled_level_eV": -2.97, "dipole_D": -2.66, "next_configuration_eV": 0.29, "starts_tried": 19}, {"distance_Å": 1.1, "screening": 0.00871, "electrons": "18 σ, 16 π, 3 δ", "spin": 1, "S²": 0.78, "highest_filled_level_eV": -2.71, "dipole_D": -3.0, "next_configuration_eV": 0.29, "starts_tried": 20}, {"distance_Å": 1.2, "screening": 0.00606, "electrons": "18 σ, 16 π, 3 δ", "spin": 1, "S²": 0.77, "highest_filled_level_eV": -2.85, "dipole_D": -2.67, "spin_in_other_methods": {"Hartree–Fock": 3}, "next_configuration_eV": 0.54, "starts_tried": 16}, {"distance_Å": 1.3, "screening": 0.00432, "electrons": "18 σ, 16 π, 3 δ", "spin": 1, "S²": 0.79, "highest_filled_level_eV": -2.86, "dipole_D": -2.47, "spin_in_other_methods": {"Hartree–Fock": 3}, "next_configuration_eV": 0.07, "starts_tried": 21}, {"distance_Å": 1.4, "screening": 0.00305, "electrons": "19 σ, 16 π, 2 δ", "spin": 3, "S²": 3.87, "highest_filled_level_eV": -3.69, "dipole_D": -3.31, "next_configuration_eV": 0.06, "starts_tried": 20}, {"distance_Å": 1.5, "screening": 0.00213, "electrons": "19 σ, 16 π, 2 δ", "spin": 3, "S²": 3.89, "highest_filled_level_eV": -3.67, "dipole_D": -3.12, "next_configuration_eV": 0.18, "starts_tried": 19}, {"distance_Å": 1.6, "screening": 0.00147, "electrons": "19 σ, 16 π, 2 δ", "spin": 3, "S²": 3.9, "highest_filled_level_eV": -3.61, "dipole_D": -3.04, "spin_in_other_methods": {"Hartree–Fock": 5}, "next_configuration_eV": 0.23, "starts_tried": 18}, {"distance_Å": 1.8, "screening": 0.000633, "electrons": "19 σ, 16 π, 2 δ", "spin": 3, "S²": 3.92, "highest_filled_level_eV": -3.35, "dipole_D": -3.1, "spin_in_other_methods": {"Hartree–Fock": 5}, "next_configuration_eV": 0.22, "starts_tried": 18}, {"distance_Å": 2.0, "screening": 0.000128, "electrons": "19 σ, 16 π, 2 δ", "spin": 3, "S²": 3.95, "highest_filled_level_eV": -3.05, "dipole_D": -3.29, "spin_in_other_methods": {"Hartree–Fock": 5}, "next_configuration_eV": 0.14, "starts_tried": 19}, {"distance_Å": 2.2, "screening": -0.000186, "electrons": "19 σ, 16 π, 2 δ", "spin": 3, "S²": 3.99, "highest_filled_level_eV": -2.78, "dipole_D": -3.55, "spin_in_other_methods": {"Hartree–Fock": 5}, "next_configuration_eV": 0.07, "starts_tried": 19}, {"distance_Å": 2.4, "screening": -0.000366, "electrons": "19 σ, 16 π, 2 δ", "spin": 3, "S²": 4.03, "highest_filled_level_eV": -2.55, "dipole_D": -3.86, "spin_in_other_methods": {"Hartree–Fock": 5}, "next_configuration_eV": 0.01, "starts_tried": 20}]}, "convergence_with_the_basis": [{"distance_Å": 0.25, "r²SCAN_eV": {"double_zeta": 3557.7, "triple_zeta": 3511.6, "quadruple_zeta": 3509.6}, "triple_over_quadruple_in_%": 0.1}, {"distance_Å": 0.6, "r²SCAN_eV": {"double_zeta": 328.5, "triple_zeta": 322.9, "quadruple_zeta": 322.4}, "triple_over_quadruple_in_%": 0.2}, {"distance_Å": 1.1, "r²SCAN_eV": {"double_zeta": 32.84, "triple_zeta": 32.62, "quadruple_zeta": 32.6}, "triple_over_quadruple_in_%": 0.0}, {"distance_Å": 1.6, "r²SCAN_eV": {"double_zeta": 3.804, "triple_zeta": 3.793, "quadruple_zeta": 3.79}, "triple_over_quadruple_in_%": 0.1}], "against_VASP": {"about": "How close VASP's PAW files can come. These are other runs than those above: r²SCAN without spin and with Fermi smearing of 0.3 eV, for the pair and its atoms, so that both codes treat spin and occupations alike. The values are free energies. VASP had its PBE-made files, a cubic box of 11 Å and the stated cutoff. Its error is against PySCF with all electrons, and includes those of its frozen cores, its overlapping spheres, its cutoff and its box, and that of PySCF's basis. The box's reached 3.5% in tests with Cs, at 3 eV. VASP's error is given as a percentage only where the all-electron repulsion is over 3 eV. A null is a run that didn't converge or finish, as VASP's may not where its spheres overlap far.", "values": [{"distance_Å": 0.7, "all_electrons_eV": 195.7, "VASP_eV": {"Na and Fe at 400 eV": -16.82, "Na_pv and Fe_pv at 400 eV": 168.7, "Na_sv_GW and Fe_sv_GW at 900 eV": 337.8}, "error_in_%": {"Na and Fe at 400 eV": -108.6, "Na_pv and Fe_pv at 400 eV": -13.8, "Na_sv_GW and Fe_sv_GW at 900 eV": 72.6}}, {"distance_Å": 0.8, "all_electrons_eV": 124.7, "VASP_eV": {"Na and Fe at 400 eV": -15.06, "Na_pv and Fe_pv at 400 eV": 84.53, "Na_sv_GW and Fe_sv_GW at 900 eV": 187.5}, "error_in_%": {"Na and Fe at 400 eV": -112.1, "Na_pv and Fe_pv at 400 eV": -32.2, "Na_sv_GW and Fe_sv_GW at 900 eV": 50.4}}, {"distance_Å": 0.9, "all_electrons_eV": 78.86, "VASP_eV": {"Na and Fe at 400 eV": -10.75, "Na_pv and Fe_pv at 400 eV": 42.43, "Na_sv_GW and Fe_sv_GW at 900 eV": 103.8}, "error_in_%": {"Na and Fe at 400 eV": -113.6, "Na_pv and Fe_pv at 400 eV": -46.2, "Na_sv_GW and Fe_sv_GW at 900 eV": 31.6}}, {"distance_Å": 1.0, "all_electrons_eV": 48.92, "VASP_eV": {"Na and Fe at 400 eV": -5.738, "Na_pv and Fe_pv at 400 eV": 23.22, "Na_sv_GW and Fe_sv_GW at 900 eV": 58.23}, "error_in_%": {"Na and Fe at 400 eV": -111.7, "Na_pv and Fe_pv at 400 eV": -52.5, "Na_sv_GW and Fe_sv_GW at 900 eV": 19.0}}, {"distance_Å": 1.1, "all_electrons_eV": 29.96, "VASP_eV": {"Na and Fe at 400 eV": -1.36, "Na_pv and Fe_pv at 400 eV": 14.94, "Na_sv_GW and Fe_sv_GW at 900 eV": 33.54}, "error_in_%": {"Na and Fe at 400 eV": -104.5, "Na_pv and Fe_pv at 400 eV": -50.2, "Na_sv_GW and Fe_sv_GW at 900 eV": 11.9}}, {"distance_Å": 1.2, "all_electrons_eV": 18.29, "VASP_eV": {"Na and Fe at 400 eV": 1.5, "Na_pv and Fe_pv at 400 eV": 11.15, "Na_sv_GW and Fe_sv_GW at 900 eV": 19.88}, "error_in_%": {"Na and Fe at 400 eV": -91.8, "Na_pv and Fe_pv at 400 eV": -39.0, "Na_sv_GW and Fe_sv_GW at 900 eV": 8.7}}, {"distance_Å": 1.3, "all_electrons_eV": 11.24, "VASP_eV": {"Na and Fe at 400 eV": 2.736, "Na_pv and Fe_pv at 400 eV": 8.773, "Na_sv_GW and Fe_sv_GW at 900 eV": 12.11}, "error_in_%": {"Na and Fe at 400 eV": -75.7, "Na_pv and Fe_pv at 400 eV": -22.0, "Na_sv_GW and Fe_sv_GW at 900 eV": 7.7}}, {"distance_Å": 1.4, "all_electrons_eV": 7.016, "VASP_eV": {"Na and Fe at 400 eV": 2.844, "Na_pv and Fe_pv at 400 eV": 6.659, "Na_sv_GW and Fe_sv_GW at 900 eV": 7.62}, "error_in_%": {"Na and Fe at 400 eV": -59.5, "Na_pv and Fe_pv at 400 eV": -5.1, "Na_sv_GW and Fe_sv_GW at 900 eV": 8.6}}, {"distance_Å": 1.5, "all_electrons_eV": 4.436, "VASP_eV": {"Na and Fe at 400 eV": 2.398, "Na_pv and Fe_pv at 400 eV": 4.696, "Na_sv_GW and Fe_sv_GW at 900 eV": 4.896}, "error_in_%": {"Na and Fe at 400 eV": -45.9, "Na_pv and Fe_pv at 400 eV": 5.9, "Na_sv_GW and Fe_sv_GW at 900 eV": 10.4}}, {"distance_Å": 1.6, "all_electrons_eV": 2.792, "VASP_eV": {"Na and Fe at 400 eV": 1.771, "Na_pv and Fe_pv at 400 eV": 3.044, "Na_sv_GW and Fe_sv_GW at 900 eV": 3.11}}, {"distance_Å": 1.8, "all_electrons_eV": 0.849, "VASP_eV": {"Na and Fe at 400 eV": 0.575, "Na_pv and Fe_pv at 400 eV": 0.913, "Na_sv_GW and Fe_sv_GW at 900 eV": 0.987}}, {"distance_Å": 2.0, "all_electrons_eV": -0.266, "VASP_eV": {"Na and Fe at 400 eV": -0.338, "Na_pv and Fe_pv at 400 eV": -0.245, "Na_sv_GW and Fe_sv_GW at 900 eV": -0.195}}]}, "run_times": ["a free atom's levels in PySCF, in r²SCAN and then Hartree–Fock, to choose its frozen core, 2 runs (1 atoms): 3 to 9 s each on 16 vCPUs (AMD EPYC).", "all-electron runs of a free atom in PySCF: a search of its configurations in r²SCAN, and then LDA, PBE0, ωB97M-V, Hartree–Fock, MP2 and CCSD(T), 2 runs (1 atoms): 11 to 97 s each on 16 vCPUs (AMD EPYC).", "all-electron runs of the pair at each distance in PySCF: a search of its configurations in r²SCAN, and then LDA, PBE0, ωB97M-V, Hartree–Fock, MP2 and CCSD(T) (2 atoms): 7,365 s on 16 vCPUs (AMD EPYC).", "a search of the pair's configurations, in all-electron Hartree–Fock in PySCF (2 atoms): 555 s on 16 vCPUs (Intel Xeon).", "all-electron runs of a free atom in PySCF, from each high-spin filling of its s and d orbitals: r²SCAN, LDA, PBE0, ωB97M-V, Hartree–Fock, MP2 and CCSD(T) (1 atoms): 153 s on 16 vCPUs (AMD EPYC).", "all-electron r²SCAN single points without spin in PySCF, of the pair and its atoms (2 atoms): 230 s on 16 vCPUs (AMD EPYC)."]}